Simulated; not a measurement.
{"material": "amorphous Ge₃₉As₂₉Te₃₂", "nominal_atomic_percent": {"As": 29.0, "Ge": 39.0, "Te": 32.0}, "how_its_cells_were_made": "A learned potential (a NEP) cooled 6 melts of about 100 atoms (starting temperature 1200 K) at 0.7 K/ps, under 0.3 GPa, and another, PET-MAD, annealed them. VASP, in r²SCAN+rVV10 without spin, then relaxed each glass's atoms and volume at 0 K. The melts were cooled under a load, which was chosen to bring six trial glasses near their measured densities. So fast a quench leaves more disorder than a real glass has, and the composition may really crystallise or unmix.", "cell": "Number 3 of 6. One cell's values scatter about the glass's.", "atoms_in_the_cell": {"As": 28, "Ge": 38, "Te": 31}, "structure": {"method": "A learned potential's quench, last relaxed in r²SCAN+rVV10 by our DFT code.", "cubic_cell_side_angstrom": 14.002, "positions_angstrom": {"As": [[8.83, 7.91, 2.45], [4.5, 11.39, 8.77], [12.03, 10.5, 6.69], [13.11, 0.78, 0.75], [10.09, 8.79, 4.42], [9.16, 7.19, 6.06], [7.88, 1.18, 12.36], [2.99, 12.28, 13.45], [10.2, 1.81, 12.19], [13.97, 5.47, 10.77], [9.36, 5.44, 2.65], [3.36, 5.68, 4.37], [9.46, 12.25, 0.07], [2.25, 3.97, 5.9], [13.29, 12.35, 7.81], [11.07, 12.26, 5.18], [1.07, 8.45, 13.74], [12.56, 0.03, 6.13], [10.66, 8.15, 9.61], [5.4, 1.69, 1.32], [1.96, 3.07, 13.5], [7.43, 11.04, 5.83], [12.47, 3.92, 11.98], [6.13, 12.5, 7.36], [7.84, 10.95, 2.48], [10.24, 10.29, 8.46], [10.61, 0.87, 9.95], [12.91, 8.98, 10.15]], "Ge": [[13.49, 7.53, 12.09], [4.47, 9.15, 7.83], [2.44, 13.22, 11.17], [7.31, 2.66, 10.45], [4.95, 2.68, 11.18], [12.07, 12.64, 2.89], [11.28, 11.04, 1.14], [10.44, 4.44, 8.63], [0.87, 3.48, 3.89], [0.31, 0.46, 10.82], [8.98, 12.96, 6.48], [10.86, 0.23, 13.89], [0.73, 8.73, 6.88], [5.71, 10.24, 3.53], [4.02, 2.19, 5.29], [7.55, 2.54, 0.41], [6.73, 13.4, 2.2], [7.5, 1.35, 8.28], [4.62, 8.87, 5.36], [13.91, 2.01, 12.71], [12.39, 13.11, 10.01], [10.93, 8.61, 1.35], [7.75, 3.29, 5.12], [11.88, 5.37, 1.96], [3.89, 1.53, 13.16], [6.67, 10.38, 0.39], [9.54, 11.13, 11.92], [11.04, 6.69, 7.65], [2.55, 9.99, 12.43], [0.68, 13.47, 4.85], [2.07, 4.84, 11.81], [11.94, 10.99, 11.25], [6.14, 10.5, 10.58], [12.08, 2.91, 9.75], [11.85, 2.82, 1.59], [8.38, 9.25, 7.24], [2.76, 6.76, 13.14], [4.54, 13.65, 5.69]], "Te": [[8.65, 4.94, 10.49], [3.76, 5.63, 1.24], [3.9, 4.71, 9.99], [1.83, 1.16, 3.1], [12.4, 7.9, 3.47], [7.5, 0.51, 4.72], [4.31, 0.49, 9.74], [5.83, 3.25, 7.13], [13.42, 6.33, 6.71], [8.22, 9.0, 12.71], [7.83, 5.16, 0.54], [5.61, 12.5, 13.15], [0.4, 2.16, 8.8], [13.27, 11.42, 13.44], [0.87, 5.37, 1.99], [2.51, 7.56, 8.52], [8.07, 12.32, 10.1], [2.19, 8.22, 4.5], [4.53, 8.29, 11.95], [12.31, 3.21, 4.24], [6.72, 8.18, 8.97], [9.54, 1.42, 1.93], [9.69, 2.51, 7.04], [1.61, 10.91, 10.16], [2.29, 12.79, 6.8], [11.32, 6.79, 13.46], [4.72, 9.0, 1.39], [4.31, 12.51, 3.27], [5.28, 3.41, 3.28], [0.35, 11.39, 3.36], [5.66, 6.48, 5.43]]}}, "density": {"method": "The volume that VASP's r²SCAN+rVV10 gave after the learned potential's quench.", "known_error": "It was about 4% under the measured density in 32 chalcogenide glasses and films.", "g_per_cm3": 5.33}, "thermal_conductivity": {"method": "Calculated by the harmonic theory of Allen and Feldman, in r²SCAN+rVV10 without spin, by our plane-wave PAW DFT code. That relaxed the cell's atoms again at its volume, to 0.003 eV/Å, and found its force constants by perturbation theory, at 300 eV and Γ. They were interpolated to 4×4×4 wavevectors. The long-ranged forces of the Born charges are left out in this cell, where the filled and empty levels at that k-point, which may be a defect's, lie within 0.5 eV, and the levels there are smeared by 0.05 eV. A mode's diffusivity sums its couplings to the others by the heat flux, and we gave that sum's delta function a Gaussian's standard deviation of 0.42 meV, which is four spacings of the lower half of the modes. The modes have Bose–Einstein statistics, and the structure is frozen at every temperature. Anharmonicity, the long free paths of sound waves, any electrons' heat and a film's interfaces are left out.", "known_error": "It usually reads low, and it failed its check on changes. For about 35 chalcogenide glasses and films at room temperature, it gave a median of about 0.75 of the measured value, and 0.6 to 1.15 for eight in ten. Most bulk selenides read about 0.7, as did Ge₂Sb₂Te₅, the best-measured film, while one laboratory's films and two Te-rich glasses mostly read high. It followed the changes among bulk Ge–Ga–Se glasses, but among like tellurides it did worse than assuming none. Other temperatures are unchecked, and many such glasses soften or crystallise below 600 K.", "at_300_k_w_per_m_k": 0.185, "along_x_y_and_z_at_300_k_w_per_m_k": [0.188, 0.196, 0.171], "by_temperature_w_per_m_k": {"100 K": 0.168, "150 K": 0.178, "200 K": 0.182, "250 K": 0.184, "300 K": 0.185, "400 K": 0.186, "500 K": 0.187, "600 K": 0.187}}, "run_times": ["r²SCAN+rVV10 relaxation, perturbation theory and Allen–Feldman sums in our DFT code (97 atoms): 796 s on 16 vCPUs (AMD EPYC)."]}